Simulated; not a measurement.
{"material": "amorphous Ge₁₉Se₈₁", "family": "selector and phase-change alloys", "design": {"base": "Se", "second": "Ge", "second_percent": 19, "third": null, "third_percent": 0, "fourth": null, "fourth_percent": 0}, "nominal_atomic_percent": {"Ge": 19.0, "Se": 81.0}, "method": "One cell of this glass, which learned potentials quenched from the melt and DFT then relaxed. One cell's values scatter about the glass's. The melts were cooled under a load, which was chosen to bring six trial glasses near their measured densities. So fast a quench leaves more disorder than a real glass has, and the composition may really crystallise or unmix. VASP then calculated the cells in r²SCAN+rVV10 at one k-point, without spin. A cell counts as relaxed if no force is over 0.15 eV/Å. A learned potential proposes how the ions follow a strain or a field, and directions in which it slides are pinned. That can leave one cell's modulus a fifth too high. The moduli are Voigt's averages, an upper bound. Neighbours are counted within 0.4 Å of the sum of their covalent radii but not across four-membered rings, and their means are over the atoms. The mean bond length averages each kind of bond's median. The formation energy is from the elements' crystals and molecules, whose runs had their own cutoff and k-meshes, with no correction. The electrons' responses are plain r²SCAN's. The spectrum is of independent electrons on a finer mesh, with the empty bands raised by HSE06's shift. Tauc's line is fitted where α is 100,000 to 400,000 per cm. The index is at 1550 nm, from that spectrum alone. The index leaves out the defects' absorption, below the Tauc gap or under 0.25 eV in r²SCAN. A nearly gapless cell's index can be a fifth from the others'.", "check_against_measurements": {"summary": "Against measurements on chalcogenide films and glasses, this method's mean error, and its root-mean-square error in a change, were: density 3% low and 4% (32 cases, and 1 with no value); Young's modulus 14% low and 20% (32 cases); index 7% high and 11% (18 cases); dielectric constant κ 4% high and 24% (8 cases, and 2 with no value); Tauc gap 22% low and 29% (27 cases). Over amorphous materials of all sorts, they were 1% high and 2% for 50 bond lengths, and 1% high and 13% for 53 coordination numbers. Between like materials the Tauc gap did no better than predicting no change. There were too few cases to judge dielectric constant κ. No formation energy or thermal conductivity was compared.", "properties": {"density": {"bar": "met", "least_change_taken_as_resolved": "10%"}, "Young's modulus": {"bar": "missed, with an error in a change of 20%, against a bar of 13% and 44% for predicting no change", "least_change_taken_as_resolved": "22%"}, "refractive index": {"bar": "missed, with an error in a change of 11%, against a bar of 3.5% and 22% for predicting no change", "least_change_taken_as_resolved": "13%"}, "mean bond length": {"bar": "missed, with an error in a change of 2.7% among films, against a bar of 2% and 22% for predicting no change", "least_change_taken_as_resolved": "4%"}, "mean coordination number": {"bar": "missed, with an error in a change of 13% (15% among films), against a bar of 10% and 69% for predicting no change", "least_change_taken_as_resolved": "17%"}}, "failed": {"Tauc gap, between like materials": "an error in a change of 29%, against a bar of 9% and 24% for predicting no change"}}, "atoms_in_the_cell": {"Ge": 19, "Se": 81}, "density_g_per_cm3": 4.227, "youngs_modulus_gpa": 13.291, "mean_coordination": 2.38, "mean_bond_length_angstrom": 2.375, "formation_energy_ev_per_atom": -0.089, "static_dielectric_constant": 7.872, "refractive_index": 2.52, "tauc_gap_ev": 1.56, "bulk_modulus_gpa": 11.093, "shear_modulus_gpa": 5.111, "electronic_dielectric_constant": 6.274, "hse06_gap_between_levels_at_gamma_ev": 2.089, "failures": [], "structure_from_the_learned_potential": {"cubic_cell_side_angstrom": 14.532, "positions_angstrom": {"Ge": [[5.093, 4.217, 1.404], [2.999, 0.599, 5.935], [11.681, 10.337, 10.015], [1.905, 6.338, 9.08], [6.05, 2.858, 12.601], [3.172, 1.042, 11.209], [6.651, 7.266, 11.26], [14.29, 11.868, 5.08], [11.017, 3.43, 4.243], [6.48, 0.212, 5.389], [13.096, 10.62, 1.953], [8.354, 8.518, 1.977], [11.004, 2.015, 11.528], [6.362, 10.691, 10.187], [8.352, 9.511, 13.094], [10.182, 6.552, 3.578], [5.137, 13.824, 8.534], [9.25, 0.367, 4.048], [5.285, 7.327, 3.599]], "Se": [[1.867, 12.637, 13.274], [13.148, 4.444, 4.596], [6.284, 8.395, 13.304], [2.531, 2.524, 9.457], [9.451, 2.107, 13.339], [10.742, 8.226, 9.39], [1.183, 14.464, 11.925], [4.569, 1.966, 2.074], [3.875, 2.805, 5.382], [4.049, 8.867, 6.573], [9.434, 4.933, 5.136], [0.247, 1.734, 9.126], [9.955, 7.889, 12.296], [0.813, 10.452, 6.718], [5.228, 12.312, 14.393], [14.038, 10.039, 10.138], [3.119, 5.367, 0.715], [7.432, 1.904, 4.016], [14.145, 7.301, 0.867], [10.444, 0.661, 8.267], [10.737, 3.735, 9.888], [6.238, 1.144, 7.566], [0.123, 6.659, 7.516], [6.015, 5.107, 3.417], [0.312, 11.67, 8.694], [8.011, 14.252, 0.76], [2.959, 7.718, 3.37], [4.821, 5.779, 11.08], [13.071, 1.302, 14.392], [13.91, 3.094, 7.475], [6.038, 8.906, 1.995], [4.461, 13.887, 4.494], [10.661, 3.355, 1.906], [6.576, 11.97, 8.187], [9.202, 10.292, 0.633], [3.12, 13.351, 0.548], [2.217, 2.088, 1.781], [9.939, 13.942, 1.982], [12.983, 2.858, 1.545], [1.144, 12.453, 3.207], [0.922, 10.365, 2.115], [12.592, 6.524, 3.596], [13.363, 11.606, 13.063], [2.617, 4.582, 6.056], [6.778, 8.569, 9.282], [8.221, 13.137, 5.28], [3.225, 9.733, 4.569], [13.094, 5.115, 8.38], [11.173, 11.9, 8.248], [2.867, 13.695, 7.859], [11.3, 8.594, 7.11], [6.134, 3.897, 10.469], [14.16, 6.798, 11.725], [9.225, 6.381, 1.397], [5.083, 14.155, 10.883], [0.809, 0.706, 4.921], [1.194, 5.182, 11.045], [3.497, 8.809, 11.48], [12.254, 11.052, 4.147], [6.49, 12.645, 1.741], [7.622, 1.1, 12.209], [9.306, 8.674, 4.149], [1.84, 4.312, 2.393], [10.629, 14.409, 10.506], [3.834, 2.24, 13.128], [6.824, 4.324, 14.319], [6.098, 8.003, 5.748], [9.143, 2.55, 8.62], [14.032, 13.895, 6.329], [8.083, 11.44, 11.686], [0.678, 8.01, 13.446], [2.38, 8.639, 9.4], [11.134, 11.129, 12.186], [9.882, 10.461, 6.93], [12.177, 8.637, 1.001], [3.791, 5.374, 7.998], [13.139, 2.554, 12.379], [11.139, 1.276, 5.194], [4.201, 11.013, 11.198], [8.653, 6.03, 11.571], [12.623, 12.506, 0.536]]}}, "structure_relaxed_by_dft": {"cubic_cell_side_angstrom": 14.51, "positions_angstrom": {"Ge": [[4.946, 4.141, 1.517], [3.492, 0.55, 6.288], [11.432, 10.534, 10.075], [1.769, 6.313, 9.231], [6.119, 2.255, 12.981], [3.305, 0.713, 11.413], [6.858, 6.846, 11.474], [14.374, 12.163, 4.997], [11.321, 3.483, 3.635], [6.98, 0.052, 5.828], [12.926, 11.0, 1.956], [8.054, 8.585, 2.069], [10.617, 2.146, 11.115], [6.468, 10.192, 10.097], [8.335, 9.414, 13.171], [10.135, 6.602, 3.384], [5.317, 13.426, 8.763], [9.259, 0.588, 3.848], [5.029, 7.248, 3.69]], "Se": [[1.878, 12.035, 12.531], [13.3, 4.657, 4.196], [6.366, 8.126, 13.396], [2.964, 2.518, 9.897], [9.545, 1.909, 13.213], [10.869, 8.249, 9.566], [1.197, 14.242, 11.941], [3.696, 2.307, 2.533], [4.681, 2.654, 6.54], [3.74, 8.618, 6.739], [9.613, 4.733, 4.743], [0.769, 1.721, 9.132], [10.081, 7.887, 12.457], [0.665, 10.778, 6.784], [5.402, 11.887, 14.224], [13.833, 10.659, 10.13], [3.399, 5.456, 0.281], [7.632, 2.073, 4.768], [13.96, 7.936, 0.482], [11.919, 0.801, 8.374], [9.834, 3.595, 9.343], [6.852, 0.607, 8.131], [0.049, 6.608, 7.604], [5.968, 5.096, 3.449], [14.428, 12.245, 8.544], [6.531, 0.363, 1.648], [2.65, 7.4, 3.675], [5.015, 5.34, 11.441], [13.383, 2.451, 13.551], [0.055, 3.082, 7.414], [5.711, 8.903, 2.11], [4.961, 13.629, 5.04], [10.702, 3.741, 1.333], [6.394, 11.404, 8.058], [8.797, 10.46, 0.746], [3.005, 11.886, 0.027], [1.612, 2.677, 1.499], [8.873, 0.215, 1.528], [12.792, 4.256, 0.4], [1.313, 12.457, 3.148], [0.723, 10.42, 2.047], [12.559, 6.715, 3.239], [13.172, 11.94, 13.09], [3.292, 4.504, 6.182], [6.965, 8.004, 9.398], [8.776, 13.161, 5.156], [2.756, 9.491, 4.802], [13.202, 4.826, 8.276], [10.56, 11.892, 8.289], [3.03, 13.671, 8.161], [11.293, 8.596, 7.242], [6.189, 3.381, 10.878], [13.734, 6.591, 11.592], [8.993, 6.541, 1.288], [5.15, 13.656, 11.125], [1.544, 0.916, 4.92], [1.119, 5.224, 11.265], [3.581, 8.412, 11.568], [12.224, 11.458, 4.203], [5.783, 12.669, 1.884], [7.739, 0.57, 12.441], [9.142, 8.615, 4.193], [1.584, 4.997, 1.72], [10.808, 14.45, 10.258], [3.967, 1.5, 13.555], [6.889, 3.681, 0.215], [5.832, 8.002, 5.821], [10.214, 2.132, 7.502], [14.32, 14.334, 6.053], [8.108, 11.174, 11.558], [14.445, 8.49, 12.748], [2.032, 8.598, 9.785], [10.934, 11.292, 12.314], [9.551, 10.155, 7.081], [11.92, 9.048, 0.966], [3.804, 5.411, 8.32], [12.71, 3.195, 11.421], [11.521, 1.218, 4.297], [4.404, 10.574, 11.269], [8.941, 5.824, 12.033], [12.525, 12.922, 0.604]]}}, "run_times": ["melt and quench on a learned NEP in LAMMPS, and an anneal on PET-MAD-S 1.6, 6 runs (100 atoms): 662 to 1,177 s each on 4 vCPUs (AMD EPYC, Intel Xeon).", "r²SCAN+rVV10 relaxation in VASP, 6 runs (100 atoms): 343 to 1,573 s each on 16 vCPUs (AMD EPYC, Intel Xeon).", "r²SCAN response to a field in VASP, 4 runs (100 atoms): 1,077 to 2,618 s each on 16 vCPUs (AMD EPYC, Intel Xeon).", "r²SCAN+rVV10 force constants in VASP, 4 runs (100 atoms): 422 to 824 s each on 16 vCPUs (AMD EPYC, Intel Xeon).", "r²SCAN+rVV10 elastic constants in VASP, 6 runs (100 atoms): 700 to 1,347 s each on 16 vCPUs (AMD EPYC, Intel Xeon).", "HSE06 levels in VASP, 4 runs (100 atoms): 149 to 388 s each on 16 vCPUs (AMD EPYC, Intel Xeon).", "r²SCAN optical spectrum in VASP, 4 runs (100 atoms): 370 to 726 s each on 16 vCPUs (AMD EPYC, Intel Xeon)."]}